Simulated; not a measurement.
{"formula": "Bi3In5S12", "space_group": "C2/m", "property": "point defect", "of": {"defect": "Sn on Bi's site", "site": ["Bi", "4i", 0.447, 0, 0.2902]}, "method": {"name": "HSE06 supercell at one k-point, with the atoms held where r²SCAN left them after a search in PBEsol, and corrected for its size", "program": "VASP 6.6.1, with our DFT code for the band gap and the permittivities, and pydefect 0.10.1 for the correction"}, "notes": ["Only the nearest neighbours are listed, so longer bonds may be left out.", "The remaining notes are on the crystal's structure and ground state.", "With spin–orbit coupling a gap in r²SCAN is usually too narrow, so it needn't be nearer the real one than the gap without."], "caution": "The crystal's structure or ground state is in some doubt; see the notes after the results.", "structure": {"cell": {"a": 33.423, "b": 3.892, "c": 14.464, "beta": 90.36}, "sites": [["Bi", "4i", 0.1344, 0, 0.4855], ["Bi", "4i", 0.3228, 0, 0.7699], ["Bi", "4i", 0.447, 0, 0.2902], ["In", "2a", 0, 0, 0], ["In", "2c", 0, 0, 0.5], ["In", "4i", 0.0698, 0, 0.22], ["In", "4i", 0.2179, 0, 0.9161], ["In", "4i", 0.3264, 0, 0.2799], ["In", "4i", 0.4022, 0, 0.0059], ["S", "4i", 0.0057, 0, 0.3187], ["S", "4i", 0.0621, 0, 0.9013], ["S", "4i", 0.1144, 0, 0.6816], ["S", "4i", 0.1251, 0, 0.1028], ["S", "4i", 0.193, 0, 0.3482], ["S", "4i", 0.2217, 0, 0.7372], ["S", "4i", 0.2277, 0, 0.0902], ["S", "4i", 0.3185, 0, 0.4591], ["S", "4i", 0.3376, 0, 0.1016], ["S", "4i", 0.397, 0, 0.6897], ["S", "4i", 0.4472, 0, 0.4729], ["S", "4i", 0.4661, 0, 0.8947]], "relaxed_in": "r²SCAN", "starting_structure": "a calculated one from the Materials Project"}, "values": {"host_band_gap_eV": 2.09, "stable_charges": [1, -1], "transition_levels": [{"charges": "+1/-1", "above_valence_band_eV": 0.83, "below_conduction_band_eV": 1.26}]}, "ground_state": {"method": "r²SCAN", "program": "our DFT code", "energy_above_hull_meV_per_atom": 10, "magnetic_order": "none"}, "notes_on_the_results": {"notes": ["Charges from +1 to −1 were calculated, in a supercell of 120 atoms whose images lie 11.7 Å apart. There, at one mean-value k-point, away from Γ, VASP relaxed eleven defect structures with PBEsol, and then, with r²SCAN, the best at each charge that the defect held. A relaxation stops, often at its first step in the second functional, once it is predicted to gain under 4 meV more in the first or 8 meV in the second, and that gain is counted. One that runs out of steps may have up to 50 meV left. The size correction (after Kumagai and Oba) uses a static permittivity of 28 to 62 by axis. Of three sites it is on the one that is lowest at a charge of −1, by 0.18 and 0.29 eV in PBEsol. Its other charges were started only there, and on another site its levels may differ.", "VASP then ran HSE06 on four of the defect's structures and on the perfect cell, with the atoms held. Those are the states that were stable in r²SCAN or might become so, and the hybrid hasn't tested any other charge. The valence-band top is the perfect cell's highest level, moved by r²SCAN's step from its k-point to the true top, and the gap of 2.1 eV is HSE06's by our DFT code. These values leave out spin–orbit coupling, which narrows the ground state's gap by 0.12 eV.", "As the Fermi level rises through the gap, the defect's charge goes from +1 to −1. (+1/−1) lies 0.83 eV above the valence-band top and 1.26 eV below the conduction-band bottom. It takes more than one electron at once (negative U), and there the charge 0 lies 0.21 eV higher.", "Counting from the valence-band top, the study from r²SCAN's energies, in the same gap, has (+1/−1) at 0.85 eV.", "At a charge of −1, it has 5 S at 2.67 to 2.98 Å, where Bi had 5 S at 2.64 to 2.86 Å. At a charge of +1, it has 5 S at 2.42 to 2.61 Å, where Bi had 5 S at 2.64 to 2.86 Å, and lies 0.6 Å off the site.", "The remaining notes are on the crystal's structure and ground state.", "The ground state's band edges weren't searched for again with spin–orbit coupling, so its gap with that may be too wide.", "Spin–orbit coupling narrows the gap in r²SCAN little, if at all. In our tests on such compounds of Pb, Bi or Po, that gap was typically 20 to 30% narrower than HSE06's, which may itself be too wide."], "on_the_method": {"known_error": "Twenty donors' levels were 0.13 eV from measured ones on average, but the eight deeper than 0.1 eV were 0.3 off and the worst 1.2."}}, "run_times": {"this_property": ["Our DFT code, r²SCAN single point (40 atoms, 20 k-points): 7 s on 16 vCPUs (AMD EPYC).", "Our DFT code, HSE06 single point with band energies (40 atoms, 10 k-points, bands at 4 k-points): 4.7 min on 32 vCPUs (AMD EPYC).", "Our DFT code, r²SCAN single point with band energies (40 atoms, 40 k-points, bands at 4 k-points): 12 s on 16 vCPUs (AMD EPYC).", "Our DFT code, r²SCAN DFPT Γ-point phonons, permittivity and Born charges with their ground state (40 atoms, 40 k-points, further k-points of its own for the field's response): 10 min on 16 vCPUs (AMD EPYC).", "Our DFT code, r²SCAN DFPT Γ-point phonons with their ground state (40 atoms, 96 k-points): 39 min on 16 vCPUs (AMD EPYC).", "pydefect, finite-size charge corrections, 19 runs: 2 to 11 s each on 4 vCPUs, summing to 67 s.", "Its runs, timed or not, include those on the perfect crystal, and the semilocal search for the defect's structures."]}}